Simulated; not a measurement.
{"formula": "LaPtAu", "space_group": "Pmma", "property": "electric field gradients and quadrupole couplings", "method": {"name": "r²SCAN", "program": "dft", "known_error": "These runs use's own PAW data, which differ from the ground state's."}, "notes": ["The gradients are for atoms at rest. Vzz is the tensor's principal value of largest size. A coupling is the size of eQVzz/h, for the isotope's tabulated quadrupole moment Q (Stone, IAEA, INDC(NDS)-0833, 2021). A site's number counts its element's sites in the structure's order.", "Spin–orbit coupling is left out, which can move the gradients at and beside Pt and Au. In our tests it moved some heavy elements' by next to nothing, and Bi's in Bi₂Se₃ by over half."], "caution": "The crystal's structure or ground state is in some doubt; see the notes after the results.", "structure": {"cell": {"a": 13.365, "b": 3.955, "c": 7.761}, "sites": [["La", "2e", 0.25, 0, 0.1839], ["La", "4i", 0.0553, 0, 0.7542], ["Pt", "2e", 0.25, 0, 0.5624], ["Pt", "4j", 0.0937, 0.5, 0.0703], ["Au", "2f", 0.25, 0.5, 0.8226], ["Au", "4j", 0.1096, 0.5, 0.438]], "relaxed_in": "r²SCAN", "starting_structure": "a calculated one from the Alexandria database"}, "values": {"sites": {"La1": {"Vzz_1e21_V_per_m2": 3.12, "asymmetry": 0.59, "isotope": "139La", "quadrupole_coupling_size_MHz": 15.6, "highest_NQR_line_MHz": 3.21}, "La2": {"Vzz_1e21_V_per_m2": 3.28, "asymmetry": 0.15, "isotope": "139La", "quadrupole_coupling_size_MHz": 16.3, "highest_NQR_line_MHz": 3.49}, "Pt1": {"Vzz_1e21_V_per_m2": -15.2, "asymmetry": 0.3}, "Pt2": {"Vzz_1e21_V_per_m2": 34.6, "asymmetry": 0.17}, "Au1": {"Vzz_1e21_V_per_m2": -15.5, "asymmetry": 0.28, "Vzz_axis": "along c", "isotope": "197Au", "quadrupole_coupling_size_MHz": 205, "highest_NQR_line_MHz": 104}, "Au2": {"Vzz_1e21_V_per_m2": -12.3, "asymmetry": 0.27, "Vzz_axis": "at 46° to its shortest bond (to Pt)", "isotope": "197Au", "quadrupole_coupling_size_MHz": 162, "highest_NQR_line_MHz": 82.1}}}, "ground_state": {"method": "r²SCAN", "program": "dft", "energy_above_hull_meV_per_atom": 23, "magnetic_order": "none"}, "notes_on_the_results": {"notes": ["By Löwdin's projections in the DFT code, Au1's d orbitals hold 9.66 electrons, and dxy + dx²−y² − (dxz + dyz)/2 − dz² is 0.00, with z along the axis of Vzz; Au2's d orbitals hold 9.65 electrons, and dxy + dx²−y² − (dxz + dyz)/2 − dz² is 0.00, with z along the axis of Vzz. These counts move charge from anions to cations, so they compare only between sites with like neighbours, and to about 0.03 electron. A positive imbalance makes Vzz more positive, but uneven p orbitals, which aren't counted, often outweigh it.", "The gradient at Pt1 and Pt2 is what is left of large parts that cancel.", "The gradient at Au1 and Au2 is less sure than the known error says. Those of linear gold(I) were 11 to 38% too small, and those of square-planar gold(III) up to 1.9 mm/s off, most of all where the measured one is near zero.", "At La1, La2, Pt1 and Pt2, a coarser mesh of k-points may change the gradient by up to a quarter, or by 0.04 × 10²¹ V/m² where it is small.", "We haven't compared a gradient at Pt1 and Pt2 with measurement, so the known error doesn't cover it.", "The remaining notes are on the crystal's structure and ground state.", "The crystal lies 23 meV per atom above another structure of this formula, one from our own calculations in space group Pnma."]}, "run_times": {"this_property": ["r²SCAN single point with electric field gradients (18 atoms, 448 k-points): 4.8 min on 4 vCPUs (Intel Xeon).", "r²SCAN single point with electric field gradients on a coarser k-mesh as a check (18 atoms, 240 k-points): 1.8 min on 4 vCPUs (Intel Xeon).", "r²SCAN single point (18 atoms, 240 k-points): 28 s on 16 vCPUs (AMD EPYC).", "Together these used 34 vCPU-minutes."]}}